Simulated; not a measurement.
{"formula": "BiInS3", "space_group": "Pnma", "property": "point defect", "of": {"defect": "interstitial Bi"}, "method": {"name": "HSE06 supercell at one k-point, with the atoms held where r²SCAN+rVV10 left them after a search in PBEsol, and corrected for its size", "program": "VASP 6.6.1, with our DFT code for the band gap and the permittivities, and pydefect 0.10.1 for the correction", "known_error": "This sort of defect wasn't checked systematically, but donors' levels deeper than 0.1 eV were 0.3 eV from measured ones on average, and anion vacancies' 0.5 eV."}, "notes": ["Charges from +3 to +1 were calculated, in a supercell of 60 atoms whose images lie 10.1 Å apart. There, at one mean-value k-point, away from Γ, VASP relaxed twelve defect structures with PBEsol, and then, with r²SCAN+rVV10, the best at each charge that the defect held. A relaxation stops, often at its first step in the second functional, once it is predicted to gain under 4 meV more in the first or 8 meV in the second, and that gain is counted. One that runs out of steps may have up to 50 meV left. The size correction (after Kumagai and Oba) uses a static permittivity of 18 to 35 by axis.", "Only its likeliest places were calculated, so a lower one may have been missed. Only the nearest neighbours are listed, so longer bonds may be left out.", "The remaining notes are on the crystal's structure and ground state.", "Without spin–orbit coupling, the gap in r²SCAN+rVV10 of a compound of Pb, Bi or Po can be far wider than the real one, as it is in PbTe and Bi₂Te₃.", "With spin–orbit coupling a gap in r²SCAN+rVV10 is usually too narrow, so it needn't be nearer the real one than the gap without."], "caution": "Some of these results are doubtful; see the notes after them.", "structure": {"cell": {"a": 9.333, "b": 3.903, "c": 13.11}, "sites": [["Bi", "4c", 0.0166, 0.25, 0.155], ["In", "4c", 0.1571, 0.25, 0.5428], ["S", "4c", 0.1605, 0.25, 0.9776], ["S", "4c", 0.3053, 0.25, 0.7095], ["S", "4c", 0.4965, 0.25, 0.1153]], "relaxed_in": "r²SCAN+rVV10", "starting_structure": "a calculated one from the Alexandria database"}, "values": {"host_band_gap_eV": 2.17, "stable_charges": null, "transition_levels": [{"charges": "+3/+1", "above_valence_band_eV": 1.61, "below_conduction_band_eV": 0.57}, {"charges": "+1/0", "above_valence_band_eV": null, "below_conduction_band_eV": null}]}, "ground_state": {"method": "r²SCAN+rVV10", "program": "our DFT code", "energy_above_hull_meV_per_atom": 0, "magnetic_order": "none"}, "notes_on_the_results": {"notes": ["From another starting structure this defect rearranged the whole cell, so a lower form exists, its energies are upper limits, and its levels may be wrong.", "VASP then ran HSE06 on four of the defect's structures and on the perfect cell, with the atoms held. Those are the states that were stable in r²SCAN or might become so, and the hybrid hasn't tested any other charge. The valence-band top is the perfect cell's highest level, moved by r²SCAN's step from its k-point to the true top, and the gap of 2.2 eV is HSE06's by our DFT code. These values leave out spin–orbit coupling, which narrows the ground state's gap by 0.32 eV.", "The study in r²SCAN has these doubts. No charge more negative than +1 was calculated. The defect may rearrange again to take more carriers, so which of those are stable isn't known. The hybrid ran only on its structures, so a level beside a charge of 0 isn't settled here either.", "As the Fermi level rises through the gap, the defect's charge seems to go from +3 to +1, then 0. (+3/+1) lies 1.61 eV above the valence-band top and 0.57 eV below the conduction-band bottom. It takes more than one electron at once (negative U), and there the charge +2 lies 0.17 eV higher. (+1/0) is shallow: no supercell had that charge, and a hydrogen-like model with a calculated band mass of 0.39 free-electron masses binds it by under 0.01 eV. No negative state was found to be stable in the gap.", "Counting from the valence-band top, the study from r²SCAN+rVV10's energies, in the same gap, has (+3/+1) at 1.55 eV; (+1/0) shallow, under 0.01 eV from the conduction-band bottom by a hydrogen-like model. Not all of that study's levels are settled.", "At a charge of +3, it has 5 S at 2.53 to 2.93 Å, and one Bi atom has moved 0.8 Å away from it. At a charge of +1, it has 5 S at 2.70 to 2.98 Å and 1 Bi at 3.07 Å, and one Bi atom has moved 1.5 Å away from it.", "At a charge of +3 and +1 at least one starting structure didn't settle, or rearranged the whole cell, and is left out. No run was made at a charge of 0, so a deeper state there isn't ruled out. No run was made at a negative charge, since the search stops where PBEsol shows no level of the defect's own for more electrons, so such a state isn't ruled out. The search stops at a charge of +3, though the defect has more electrons to lose. So a level may be missing where the Fermi level is low.", "The remark that a lower form exists rests on a run at a charge of +5, beyond the charges that were calculated here. So a further charge may be stable, but that doesn't show a lower form at any of these.", "The remaining notes are on the crystal's structure and ground state.", "Learned potentials relaxed some other structures of this formula and put them higher, and DFT didn't calculate them, so one may still be lower."]}, "run_times": {"this_property": ["Our DFT code, r²SCAN single point, 2 runs (20 atoms): 10 s (20 k-points) and 20 s (84 k-points) on 4 vCPUs (AMD EPYC).", "Our DFT code, r²SCAN single point with band energies, 2 runs (20 atoms, 20 k-points): 10 s (bands at 32 k-points) and 13 s (bands at 67 k-points) on 16 vCPUs (AMD EPYC).", "Our DFT code, r²SCAN single point with band energies, 3 runs (20 atoms): from 15 s (20 k-points, bands at 10 k-points) to 16 s (20 k-points, bands at 17 k-points) on 4 vCPUs (AMD EPYC), summing to 46 s.", "Our DFT code, HSE06 single point with band energies (20 atoms, 24 k-points, bands at 3 k-points): 90 s on 32 vCPUs (AMD EPYC).", "Our DFT code, r²SCAN DFPT Γ-point phonons, permittivity and Born charges with their ground state (20 atoms, 36 k-points, further k-points of its own for the field's response): 70 s on 16 vCPUs (AMD EPYC).", "pydefect, finite-size charge corrections, 25 runs: 2 to 4 s each on 4 vCPUs, summing to 67 s.", "Its runs, timed or not, include those on the perfect crystal, and the semilocal search for the defect's structures."]}}